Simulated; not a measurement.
{"formula": "PtS2", "space_group": "R-3m", "property": "band gap under pressure", "method": {"name": "r²SCAN+rVV10, from cells of slightly less and more volume with the shape and atoms relaxed, at 0 K", "program": "dft", "known_error": "In our tests of r²SCAN on nine mostly stiff crystals without moments, the gap's dE/d ln V was on average 1.0 eV from the measured one and its dE/dP 7 meV per GPa, though a soft crystal's error per GPa can be many times that."}, "notes": ["Its molecules, chains or layers are only weakly bound to one another, so the modulus, and any slope per GPa, is rough.", "The slopes leave out spin–orbit coupling, which can change them.", "The remaining notes are on the crystal's structure and ground state.", "The gap in r²SCAN+rVV10 is typically 20 to 30% too narrow, by our tests."], "values": {"gap_slope_with_pressure_meV_per_GPa": -157, "gap_slope_with_log_volume_eV": 5.19, "least_direct_gap_slope_with_log_volume_eV": 2.75, "hydrostatic_bulk_modulus_GPa": 33.1}, "structure": {"cell": {"a": 3.529, "c": 16.569}, "sites": [["Pt", "3a", 0, 0, 0], ["S", "6c", 0, 0, 0.2583]], "relaxed_in": "r²SCAN+rVV10", "starting_structure": "a calculated one from the Open Quantum Materials Database"}, "ground_state": {"method": "r²SCAN+rVV10", "program": "dft", "energy_above_hull_meV_per_atom": 9, "band_gap_eV": 1.15, "band_gap_with_spin_orbit_eV": 1.17, "magnetic_order": "none"}, "notes_on_the_results": {"notes": ["With 2% less and more volume (steps of 0.02 in ln V), and the shape and atoms relaxed, the pressure changes by +0.75 and −0.57 GPa, which is a bulk modulus of 33.1 GPa. Each 1% of volume changes a by 0.08% and c by 0.85%.", "The r²SCAN+rVV10 gap changes by −106 meV when squeezed and by +101 meV when stretched, so dE/d ln V is 5.19 eV and dE/dP is −156.7 meV per GPa.", "The least direct gap changes by −56 meV when squeezed and by +54 meV when stretched, so its dE/d ln V is 2.75 eV and its dE/dP is −83.0 meV per GPa.", "The remaining notes are on the crystal's structure and ground state.", "The crystal lies 9 meV per atom above another structure of this formula, a measured one (COD 1541044) in space group P-3m1."]}, "run_times": {"this_property": ["r²SCAN+rVV10 relaxation in a fixed cell, 5 runs (3 atoms, 784 k-points): from 8 s (1 step) to 10 s (3 steps) on 4 vCPUs (AMD EPYC), summing to 43 s.", "r²SCAN+rVV10 single point with band energies, 3 runs (3 atoms, 196 k-points, bands at 55 k-points): 6 to 7 s each on 4 vCPUs (AMD EPYC), summing to 19 s.", "Together these used 4.1 vCPU-minutes."]}}